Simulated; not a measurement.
{"formula": "CaMg2Bi2", "space_group": "P-3m1", "property": "the band gap as a Kohn–Sham gap plus an explicit derivative discontinuity", "method": {"name": "the GLLB-SC potential, starting from the crystal as relaxed in r²SCAN+rVV10", "program": "GPAW 26.7.0", "run_in": "GLLB-SC", "in_general": "Kuisma and colleagues' potential (2010) models exact exchange, and jumps when an electron is added. It runs self-consistently on the ground state's structure, in any antiferromagnetic order, without spin–orbit coupling. Against measured gaps (Tran and Blaha's list, 2017), at measured cells, ours err by 0.35 eV without bias for 29 common s–p semiconductors. They average 0.8 eV too high for 19 wide-gap insulators, and 0.9 too low for four copper(I) compounds. GPAW gives the levels and the discontinuity, and our own scripts find the band edges. Any check in JDFTx uses pseudopotentials from an atomic solver of our own, since it can't read GPAW's files."}, "structure": {"cell": {"a": 4.735, "c": 7.652}, "sites": [["Ca", "1a", 0, 0, 0], ["Mg", "2d", "1/3", "2/3", 0.3715], ["Bi", "2d", "1/3", "2/3", 0.7591]], "relaxed_in": "r²SCAN+rVV10", "starting_structure": "a measured one from the Crystallography Open Database"}, "values": {"band_gap_in_GLLB-SC_in_eV": 1.45, "excess_of_the_least_direct_gap_over_the_band_gap_in_GLLB-SC_in_eV": 0}, "notes_on_the_results": {"notes": ["Band gap in GLLB-SC, by GPAW, on the structure that r²SCAN+rVV10 gave: 1.45 eV, direct, at Γ.", "The Kohn–Sham levels lie 0.99 eV apart, and the derivative discontinuity raises the empty ones by 0.46 eV.", "Band gap in r²SCAN+rVV10 itself, by our DFT code in the ground state: 1.05 eV, indirect, from Γ to M."]}, "run_times": {"this_calculation": ["GPAW, GLLB-SC ground state and band-edge search (5 atoms, 75 k-points): 71 s on 16 vCPUs (Intel Xeon)."]}}